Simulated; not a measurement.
{"series": "Cu(dmap)* + H* → Cu* + Hdmap* (Hdmap is 1-dimethylamino-2-propanol, C5H13NO) (dmap is 1-dimethylamino-2-propoxide, C5H12NO), on the clean faces of conductors", "what_changes": "the face", "about": "These values are gathered from the members' own records, and the series may have further members that aren't given here. A pair of members is compared in the methods that have both. The methods disagree on it if two put it in opposite orders, each by more than any stated margin, and it's otherwise too close to tell if one is within that margin. Signs are counted likewise. A percentage is null where the mean size is within the margin. Agreement between methods doesn't show that they're right.", "quantities": [{"quantity": "the reaction's energy, in eV", "methods_and_checks": ["Plane-wave PAW DFT. rev-vdW-DF2 made the structures and vibrations, from starts that learned potentials proposed, and r²SCAN+rVV10, optB88-vdW and RPBE are single points on those structures. optB88-vdW is close kin to rev-vdW-DF2, so their agreement shows little, and RPBE has no dispersion, so it binds large fragments too weakly. A star marks what is adsorbed. Each fragment is alone in its cell on a clean face, where a film that grows is crowded and rough. Energies are electronic, with no zero-point energy unless they say so. Against 9 binding energies of H, O and small molecules on Ru, Rh and Ir, derived from measurements, the mean absolute error was 0.33 eV (29% of the mean size) in rev-vdW-DF2, 0.49 (43%) in r²SCAN+rVV10, 0.33 (29%) in optB88-vdW and 0.29 (25%) in RPBE. In rev-vdW-DF2, all of them were too strong. RPBE's error is mostly that of NH₃ and two alkanes, which it binds too weakly or not at all. In rev-vdW-DF2, 7 differences between them of over 0.2 eV (0.61 on average) were 25% off, and 100% had the right sign. So rev-vdW-DF2 missed our pass mark (0.2 eV and 25%, with differences under 50% off and 85% right in sign). Trends between faces are barely tested. No measured case had a halogen, a precursor or a large ligand, or was on Mo or a compound. In all 26 whole reactions that were checked against tabulated enthalpies (of metal halides, carbonyls and RuO₄), all four methods put the way from the gaseous precursor to the film too far uphill, by a mean 1.6 to 1.9 eV a molecule (47% to 57% of the mean size). Their spread doesn't show this error, and how it's shared among the steps is unknown."], "members": [{"member": "Cu(111)", "rev-vdW-DF2": 0.57, "r²SCAN+rVV10": 0.93, "optB88-vdW": 0.53, "RPBE": 0.4}, {"member": "η₂-CuAl(001)", "rev-vdW-DF2": 1.1, "r²SCAN+rVV10": 1.3, "optB88-vdW": 1.2, "RPBE": 1.2}, {"member": "θ-CuAl₂(001)", "note": "Cu* moves distant atoms of the slab by up to 0.63 Å, so its energy may include a change of the face itself.", "rev-vdW-DF2": 1.11, "r²SCAN+rVV10": 1.19, "optB88-vdW": 1.18, "RPBE": 1.03}, {"member": "θ-CuAl₂(101)", "rev-vdW-DF2": 0.77, "r²SCAN+rVV10": 1.02, "optB88-vdW": 0.82, "RPBE": 0.7}]}, {"quantity": "the barrier, as the rise from the reactants to the highest of them, the top and the products, in eV"}]}